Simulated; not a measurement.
{"formula": "MoAl5", "space_group": "R-3c", "property": "plasma frequency and Fermi velocity", "method": {"name": "r²SCAN", "program": "The DFT code and BoltzTraP2 26.3.1", "known_error": "In our tests on 28 metals, its plasma frequencies missed the measured ones by 13% in the median and were mostly too high, most of all in the magnets Fe and FeSn, at 1.7 and 2.6 times the measured."}, "notes": ["BoltzTraP2 interpolated the bands from 396 irreducible k-points. The sums over the Fermi surface are at 300 K, without spin–orbit coupling. The plasma frequency is Drude's, unscreened. All electrons are taken to have one mean free path λ, which isn't calculated. Correlations that make electrons heavier are left out.", "The remaining notes are on the crystal's structure and ground state.", "A real form can lie above another if it is made at high pressure or temperature. DFT can also misrank two forms, as r²SCAN puts rutile above anatase, and hcp Co above bcc."], "caution": "The crystal's structure or ground state is in some doubt; see the notes after the results.", "structure": {"cell": {"a": 4.904, "c": 26.195}, "sites": [["Mo", "6b", 0, 0, 0], ["Al", "12c", 0, 0, 0.169], ["Al", "18e", 0.344, 0, 0.25]], "relaxed_in": "r²SCAN", "starting_structure": "a measured one from the Crystallography Open Database"}, "values": {"plasma_frequency_eV": 3.92, "rms_fermi_velocity_1e5_m_per_s": 6.07, "resistivity_times_mean_free_path_1e-16_ohm_m2": 21.6, "lowest_plasma_frequency_eV": 3.83, "highest_plasma_frequency_eV": 4.11, "resistivity_times_mean_free_path_along_best_axis_1e-16_ohm_m2": 19.9, "resistivity_times_mean_free_path_along_worst_axis_1e-16_ohm_m2": 22.6}, "ground_state": {"method": "r²SCAN", "program": "dft", "energy_above_hull_meV_per_atom": 8, "magnetic_order": "none"}, "notes_on_the_results": {"notes": ["The plasma frequency is 3.83 eV in the ab plane and 4.11 along c, with a root mean square of 3.92.", "The resistivity times λ is 22.6 × 10⁻¹⁶ Ω m² in the ab plane and 19.9 along c, with a harmonic mean of 21.6.", "The remaining notes are on the crystal's structure and ground state.", "The crystal lies 8 meV per atom above another structure of this formula, a measured one (COD 1522874) in space group P6_322."]}, "run_times": {"this_property": ["r²SCAN single point with band energies (12 atoms, 256 k-points, bands at 58 k-points): 4 s on 4 vCPUs (AMD EPYC).", "r²SCAN single point with band energies, 4 runs (12 atoms, 256 k-points): from 4 s (bands at 132 k-points) to 11 s (bands at 320 k-points) on 16 vCPUs (AMD EPYC), summing to 29 s.", "BoltzTraP2, band interpolation and Boltzmann transport, 3 runs (12 atoms): from 6 s (6 bands, 58 irreducible k-points) to 7 s (6 bands, 132 irreducible k-points) on 4 vCPUs (AMD EPYC), summing to 19 s.", "Together these used 9.3 vCPU-minutes."]}}